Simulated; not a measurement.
{"formula": "ZrB12", "space_group": "Fm-3m", "property": "relaxed structure and ground state", "method": {"name": "r²SCAN+rVV10", "program": "dft", "in_general": "The crystal is relaxed with density functional theory in a plane-wave PAW code, using r²SCAN+rVV10, with spin. That is r²SCAN, a meta-GGA functional, with the nonlocal rVV10 term for dispersion forces. DFT starts from a learned potential's guess (PET-MAD or PET-OMat) where that lies near the starting structure, and from the starting structure too where the guess goes far. A few collinear magnetic orders are tried wherever a moment survives, and the relaxation keeps the starting symmetry unless such an order lowers it. All this is at 0 K, for perfectly ordered crystals, without zero-point energy, spin–orbit coupling or a Hubbard U."}, "values": {"volume_Å3_per_atom": 7.75, "density_g_per_cm3": 3.64, "formation_energy_eV_per_atom": -0.234, "cohesive_energy_eV_per_atom": 6.51, "band_gap_eV": 0.0, "magnetic_order": "none"}, "structure": {"cell": {"a": 7.387}, "sites": [["Zr", "4a", 0, 0, 0], ["B", "48i", 0.5, 0.1697, 0.1697]], "relaxed_in": "r²SCAN+rVV10", "starting_structure": "a measured one from the Crystallography Open Database", "before_relaxation": {"space_group": "Fm-3m", "cell": {"a": 7.408}, "sites": [["Zr", "4a", 0, 0, 0], ["B", "48i", 0.5, 0.1698, 0.1698]]}}, "measured": ["Measured at 293 K: a = 7.408 Å (Zeitschrift für Kristallographie - New Crystal Structures 217, 301, 2002; COD 8100741). The relaxed volume is 0.8% smaller. In the measured cell, the relaxed fractional coordinates put every atom within 0.01 Å of its measured place."], "notes_on_the_results": {"notes": ["Relaxed ZrB₁₂: space group Fm-3m, 13 atoms in the primitive cell, 7.75 Å³ per atom, 3.64 g/cm³", "Neighbours: Zr has 24 B at 2.74 Å. B has 5 B (1 at 1.68 and 4 at 1.77 Å) and 2 Zr at 2.74 Å.", "Formation energy: −0.234 eV per atom, from ω-Zr (space group P6/mmm, lower in r²SCAN+rVV10 than its usual form) and α-rhombohedral B (space group R-3m).", "Magnetism: no moments survive from a start with parallel spins.", "Band gap (r²SCAN+rVV10): none, so it is a metal. The density of states at the Fermi level, averaged over about 0.1 eV, is 0.10 per eV per atom."]}, "run_times": {"this_calculation": ["r²SCAN+rVV10 single point, 4 runs (13 atoms): from 4 s (7×7×7 k-mesh, light settings) to 7 s (5×5×5 k-mesh, spin-polarised) on 4 vCPUs (AMD EPYC), summing to 21 s.", "r²SCAN+rVV10 relaxation (13 atoms, 7×7×7 k-mesh, 5 steps): 8 s on 4 vCPUs (AMD EPYC).", "r²SCAN+rVV10 single point with band energies (13 atoms, 432 k-points, bands at 96 k-points): 4 s on 16 vCPUs (AMD EPYC).", "Together these used 3.0 vCPU-minutes."]}}